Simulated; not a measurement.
{"formula": "MgZrIrIn", "space_group": "F-43m", "property": "point defect", "of": {"defect": "Zr vacancy"}, "method": {"name": "DD-RSH-CAM supercell at one k-point, with the atoms held where r²SCAN left them after a search in PBEsol, and corrected for its size", "program": "VASP 6.6.1, with our DFT code for the band gap and the permittivities, and pydefect 0.10.1 for the correction"}, "notes": ["Charges from +2 to −4 were calculated, in a supercell of 52 atoms whose images lie 10.4 Å apart. There, at one mean-value k-point, away from Γ, VASP relaxed ten defect structures with PBEsol, and then, with r²SCAN, the best at each charge that the defect held. A relaxation stops, often at its first step in the second functional, once it is predicted to gain under 4 meV more in the first or 8 meV in the second, and that gain is counted. One that runs out of steps may have up to 50 meV left. The size correction (after Kumagai and Oba) uses a static permittivity of 36.", "Only the nearest neighbours are listed, so longer bonds may be left out.", "The remaining notes are on the crystal's structure and ground state.", "In an intermetallic compound, boride, carbide or silicide of a transition metal, the gap in r²SCAN can be too wide as well as too narrow."], "caution": "Some of these results are doubtful; see the notes after them.", "values": {"host_band_gap_eV": 0.91, "stable_charges": null, "transition_levels": [{"charges": "0/-1", "above_valence_band_eV": null, "below_conduction_band_eV": null}, {"charges": "-1/-2", "above_valence_band_eV": null, "below_conduction_band_eV": null}, {"charges": "-2/-3", "above_valence_band_eV": null, "below_conduction_band_eV": null}, {"charges": "-3/-4", "above_valence_band_eV": null, "below_conduction_band_eV": null}]}, "structure": {"cell": {"a": 6.596}, "sites": [["Mg", "4a", 0, 0, 0], ["Zr", "4c", 0.25, 0.25, 0.25], ["Ir", "4b", 0.5, 0.5, 0.5], ["In", "4d", 0.75, 0.75, 0.75]], "relaxed_in": "r²SCAN", "starting_structure": "a calculated one from the Open Quantum Materials Database"}, "ground_state": {"method": "r²SCAN", "program": "our DFT code", "energy_above_hull_meV_per_atom": 28, "magnetic_order": "none"}, "notes_on_the_results": {"notes": ["VASP then ran DD-RSH-CAM on one of the defect's structures and on the perfect cell, with the atoms held. Those are the states that were stable in r²SCAN or might become so, and the hybrid hasn't tested any other charge. The valence-band top is the perfect cell's highest level, moved by r²SCAN's step from its k-point to the true top, and the gap of 0.9 eV is DD-RSH-CAM's by our DFT code. These values leave out spin–orbit coupling, which narrows the ground state's gap by 0.02 eV. DD-RSH-CAM's share of exact exchange falls from 100% at short range to 5% at long range, which is the inverse of the crystal's electronic permittivity, and is half way between at 0.3 Å. Where a band edge is made of d levels whose shell isn't full, DD-RSH-CAM's gap can be far too wide: by 1 to 3 eV in the monoxides from MnO to NiO (Liu et al., 2020, J. Phys.: Condens. Matter 32, 015502). In our tests it is 0.7 eV too wide in TiO₂, whose shell is empty, and in LiCoO₂, whose cobalt has no moment, it is 6.5 eV where HSE06 gives 4.2.", "As the Fermi level rises through the gap, the defect's charge seems to go from 0 to −1, then −2, then −3, then −4. (0/−1) isn't settled: at a charge of 0, a further hole may well be held like the one before it, but this method can't show by how much. (−1/−2) isn't settled: at a charge of −1, a further hole may well be held like the one before it, but this method can't show by how much. (−2/−3) isn't settled: at a charge of −2, a further hole may well be held like the one before it, but this method can't show by how much. (−3/−4) isn't settled: at a charge of −3, its hole might trap itself in so polar a crystal, and no distortion that would trap it was calculated. It isn't known whether the defect can turn positive.", "Counting from the valence-band top, the study from r²SCAN's energies, in HSE06's gap of 1.1 eV, has (0/−1) not settled; (−1/−2) not settled; (−2/−3) not settled; (−3/−4) not settled. Not all of that study's levels are settled.", "At a charge of −4, one Mg atom nearby moves 1.0 Å towards the site, and then has 3 In at 2.80 Å, 3 Ir at 2.85 Å, 3 Mg at 2.99 Å and 3 Zr at 3.25 Å, while 3 other Mg atoms move 1.0 Å towards the site."], "on_the_method": {"known_error": "This sort of defect wasn't checked systematically, but donors' levels deeper than 0.1 eV were 0.4 eV from measured ones on average, and anion vacancies' 0.2 eV."}}, "run_times": {"this_property": ["Our DFT code, r²SCAN DFPT permittivity and Born charges with their ground state (4 atoms, 6×6×6 k-mesh, further k-points of its own for the field's response): 14 s on 4 vCPUs (AMD EPYC).", "Our DFT code, RPA@r²SCAN dielectric matrix at one q-point with its ground state (4 atoms, 2×2×2 k-mesh, 644 empty bands, 150 eV screening cutoff): 6 s on 4 vCPUs (Intel Xeon).", "Our DFT code, DD-RSH-CAM single point (4 atoms, 6×6×6 k-mesh): 26 s on 16 vCPUs (Intel Xeon).", "Our DFT code, DD-RSH-CAM's screened stand-in single point with band energies (4 atoms, 6×6×6 k-mesh, bands at 2 k-points): 15 s on 16 vCPUs (AMD EPYC).", "Our DFT code, r²SCAN single point (4 atoms, 5×5×5 k-mesh): 4 s on 4 vCPUs (AMD EPYC).", "Our DFT code, HSE06 single point with band energies (4 atoms, 6×6×6 k-mesh, bands at 2 k-points): 23 s on 16 vCPUs (AMD EPYC).", "Our DFT code, r²SCAN single point with band energies (4 atoms, 7×7×7 k-mesh, bands at 4 k-points): 3 s on 4 vCPUs (AMD EPYC).", "Our DFT code, r²SCAN DFPT Γ-point phonons, permittivity and Born charges with their ground state (4 atoms, 6×6×6 k-mesh, further k-points of its own for the field's response): 15 s on 4 vCPUs (AMD EPYC).", "pydefect, finite-size charge corrections, 10 runs: 2 to 3 s each on 4 vCPUs (AMD EPYC), summing to 28 s.", "Its runs, timed or not, include those on the perfect crystal, and the semilocal search for the defect's structures."]}}